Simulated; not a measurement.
{"formula": "Ca2CoZnC", "space_group": "P4/mmm", "property": "magnetic ground state among collinear orders", "method": {"name": "r²SCAN", "program": "dft", "known_error": "On metals of V to Ni other than oxides and halides in our tests, it told rightly whether a magnet has a net moment or is an antiferromagnet in 82 of 96, made strong magnets' net moments 14% too large on average, and gave moments to 13 of 22 that have no magnetic order. Its competing phases and elements may have used any of our builds. Put on one zero, their energies agreed within 0.13 meV per atom in nine of ten, but about one magnetic run in fifty ended in another state."}, "notes": ["The moments are spins alone, and a site's is that within a sphere whose radius is about 0.4 of its atom's shortest bond.", "r²SCAN puts the magnetic metals Cr, Fe and Co too low in energy beside many of their compounds, so one that has been made can seem unstable, most of all where that element is among its competing phases.", "Plain r²SCAN's moments in the antiferromagnetic metals that we tested were about right where the measured ones are large, but 1 to 2 μB too high where those are about 2 μB or less. Plain r²SCAN also gives moments, small or large, to many metals that have no magnetic order."], "caution": "Some of these results are doubtful; see the notes after them.", "values": {"magnetic_order": "antiferromagnetic", "kind_of_order_is_decided_in_this_method": true, "net_moment_μB_per_formula_unit": 0.0, "site_moments_μB": {"Co": [1.08, -1.08]}, "list_of_orders": [{"order": "the ground state's order (spins opposed in all of the Co–Co pairs at 3.59 Å and half at 5.09 Å)", "energy_meV_per_magnetic_atom": -51}, {"order": "spins opposed in all of the Co–Co pairs at 3.59 Å and 1/4 at 5.09 Å", "energy_meV_per_magnetic_atom": -38}, {"order": "spins opposed in all of the Co–Co pairs at 3.59 Å and all at 5.09 Å", "energy_meV_per_magnetic_atom": -33}, {"order": "spins opposed in all of the Co–Co pairs at 3.59 Å and none at 5.09 Å", "energy_meV_per_magnetic_atom": -29}, {"order": "no moments", "energy_meV_per_magnetic_atom": 0}]}, "structure": {"cell": {"a": 5.1, "c": 3.618}, "sites": [["Ca", "2e", 0, 0.5, 0.5], ["Co", "1a", 0, 0, 0], ["Zn", "1c", 0.5, 0.5, 0], ["C", "1b", 0, 0, 0.5]], "relaxed_in": "r²SCAN", "starting_structure": "a calculated one from the Alexandria database"}, "ground_state": {"method": "r²SCAN", "program": "dft", "energy_above_hull_meV_per_atom": 122}, "notes_on_the_results": {"notes": ["By their coarse meshes of k-points, the list's energies can be several meV off.", "Spins are opposed in all of the Co–Co pairs at 3.62 Å and in half at 5.10 Å. The spins form alternating (101) layers, 3.0 Å apart.", "This is the lowest state found from nine collinear starts. The list's distances and energies, per Co, are from rougher runs with fewer k-points, on the structure relaxed from parallel spins. With the two compared states relaxed and with the full k-points, this state lies 52 meV per Co below the state without moments."]}}